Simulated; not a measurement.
{"step": "TiCpCl3* → Ti(cyclo[CCHCHCHCH])Cl3* + H*", "abbreviations": {"Cp": "cyclopentadienyl, C5H5"}, "face": "C49-TiSi₂(021)", "about": "Part of a network of reactions for the thermal atomic layer deposition of TiSi2 on itself. The slab was cut from the crystal at rev-vdW-DF2's lattice (a = 3.537, b = 13.585, c = 3.572 Å), and is 8.6 Å thick, with its lowest 56% of atoms held and Si outermost. In rev-vdW-DF2 it had the lowest surface energy, by only 0.1%, of 34 endings of 9 low-index faces that aren't polar, each in its smallest cell, at chemical potentials midway between those of the film's equilibria with its two neighbouring solids. In rev-vdW-DF2's tests of this slab with Cl, CO and an adatom, a finer k-mesh than the energies' moved an energy of adsorption by up to 0.010 eV (0.7%), a wider cell (where the site was the same) by 0.01 eV (0.8%), and more held layers by 0.04 eV (3.3%), where the percentages are of those energies' mean size. By rev-vdW-DF2's static energies this ending would take up more Si even at the film's Si-poor limit, so a lone fragment here binds to a face that would probably be partly covered. The solid TiSi2 of a cycle's reactions is the usual form, against which this one's static energy is -0.015 eV an atom in rev-vdW-DF2. The film is taken to be this form of the crystal, though it may grow in another, or be amorphous.", "method": "Plane-wave PAW DFT in our DFT code. rev-vdW-DF2 made the structures and vibrations, from starts that learned potentials proposed, and r²SCAN+rVV10, optB88-vdW and RPBE are single points on those structures. optB88-vdW is close kin to rev-vdW-DF2, so their agreement shows little, and RPBE has no dispersion, so it binds large fragments too weakly. A star marks what is adsorbed. Each fragment is alone in its cell on a clean face, where a film that grows is crowded and rough. Energies are electronic, with no zero-point energy unless they say so. The slab is Ti30Si60, with its lowest 50 atoms held, in a cell of 1.36 nm² by 27.5 Å, with a dipole correction. Its k-mesh is 2×2 shifted for structures and 3×3 for energies, which are extrapolated from a Gaussian smearing of 0.2 eV. Each energy had a search for lower electronic states. rev-vdW-DF2's also tested for a magnet, and the other methods have spin only where it found one. Wavenumbers are with the slab held still, so by the reduced mass the stretch of a bond to one of its atoms is too low, by up to about half where that atom is much the lighter. Reactants and products are each at their lowest found, and apart, from runs that aren't among those timed here. For a metal complex that any cycle doses, a whole silane, H2, O2, O3 and N2O, that is only among the forms in which it lands from the gas. Free molecules and solids were relaxed in rev-vdW-DF2 too, in cells and meshes of their own, and each method has one cutoff for them and the slab. Atoms count as bonded within 1.22 times the sum of their covalent radii plus 0.1 Å, and hollows of different stacking aren't told apart.", "search": "The learned potential PET-MAD began 18 scans and 40 guesses with the bonds half made, and refined the lowest, which it also tried at 24 other places. Another learned potential climbed from 32 copies of the lowest tops. DFT tried 4 of the lowest paths, and a lower one may exist. Moves between sites and conformers are taken to be faster than the step. One calculator jumped between all these structures, which is the likely cause of any warning on its trajectory's energy.", "known_errors": ["Against 15 barriers of small molecules on Ru, Rh, Ir and NiAl, derived from measurements (three are those of functionals that match molecular beams, one of them RPBE), the mean absolute error was 0.41 eV (46% of the mean size) in rev-vdW-DF2, 0.50 (55%) in r²SCAN+rVV10, 0.35 (39%) in optB88-vdW and 0.16 (18%) in RPBE. On average rev-vdW-DF2 put the 7 from the gas 0.56 eV (77%) too low, the 5 splittings on the surface 0.29 eV (31%) too low and the 3 recombinations 0.28 eV (22%) too high. In rev-vdW-DF2, 29 differences between them of over 0.2 eV (0.87 on average) were 58% off, and 86% had the right sign. So rev-vdW-DF2 missed our pass mark (0.2 eV and 25%, with differences under 50% off and 85% right in sign). RPBE met it. Trends between faces are barely tested. No measured case had a halogen, a precursor or a large ligand, or was on Mo or a silicide.", "In all 26 whole reactions that were checked against tabulated enthalpies (of metal halides, carbonyls and RuO₄), all four methods put the way from the gaseous precursor to the film too far uphill, by a mean 1.6 to 1.9 eV a molecule (47% to 57% of the mean size). Their spread doesn't show this error, and how it's shared among the steps is unknown.", "A random 162 steps were searched again on PET-MAD alone, about three times as hard and from another seed. In rev-vdW-DF2 its top was over 0.1 eV lower (about 14% of a typical barrier) in 24, and that much higher in 11. Only 10 of the lower ones were converged saddles that lead to the products, and those were at most 0.5 eV lower.", "As a test of the program alone, VASP made r²SCAN+rVV10 single points on the same structures for 1099 steps of smaller fragments without spin. Its barriers differed from our DFT code's by a mean 0.004 eV (0.6% of their mean size), and by at most 0.03."], "outcome": "The top is a saddle that was converged on DFT's forces, with a negative curvature along its mode. DFT relaxations from its two sides gave the structures before and after it. Those could stop at 0.05 eV/Å, so either may be a shelf and no true minimum.", "top_above_the_reactants_eV": {"rev-vdW-DF2": 0.85, "r²SCAN+rVV10": 1.05, "optB88-vdW": 0.91, "RPBE": 1.05, "range": "0.20 eV, 21% of their mean size (0.20 eV without RPBE)"}, "top_above_the_free_molecule_eV": {"rev-vdW-DF2": 0.36, "r²SCAN+rVV10": 0.31, "optB88-vdW": 0.37, "RPBE": 1.92, "range": "1.61 eV, 218% of their mean size (0.06 eV without RPBE)", "signs": "agree"}, "reaction_energy_eV": {"rev-vdW-DF2": -0.8, "r²SCAN+rVV10": -0.72, "optB88-vdW": -0.83, "RPBE": -0.66, "range": "0.17 eV, 23% of their mean size (0.11 eV without RPBE)", "signs": "agree"}, "rates": {"about": "By transition-state theory, at kT/h over the highest in free energy of the top and the two sides, with no tunnelling, diffusion or count of equivalent paths. Where two fragments meet, a constant is per site, and is to be multiplied by both coverages. The adsorbate's atoms vibrate harmonically on a rigid slab, with imaginary modes and those under 50 cm⁻¹ raised to that, which understates the entropy of what is loosely bound.", "°C": [200, 300, 400], "forward": {"rev-vdW-DF2_zero_point_change_to_the_top_eV": -0.14, "rev-vdW-DF2_prefactor_over_the_top_at_300_°C_per_s": "5.2e+11", "log10_rate_constant_per_s": {"rev-vdW-DF2": [4.1, 5.5, 6.4], "r²SCAN+rVV10": [2.1, 3.8, 5.0], "optB88-vdW": [3.5, 5.0, 6.0], "RPBE": [2.0, 3.7, 4.9], "range": [2.1, 1.8, 1.5], "range_without_RPBE": [2.0, 1.7, 1.4]}}, "backward": {"rev-vdW-DF2_zero_point_change_to_the_top_eV": -0.04, "rev-vdW-DF2_prefactor_over_the_top_at_300_°C_per_s": "2.7e+12", "log10_rate_constant_per_s": {"rev-vdW-DF2": [-4.8, -1.8, 0.4], "r²SCAN+rVV10": [-6.0, -2.8, -0.5], "optB88-vdW": [-5.7, -2.5, -0.3], "RPBE": [-5.3, -2.2, 0.0], "range": [1.2, 1.0, 0.9], "range_without_RPBE": [1.2, 1.0, 0.9]}}, "from_the_gas": {"about": "Of an ideal gas that is trapped at every collision, and then either leaves or takes this step, on 15 sites a nm².", "collisions_per_site_and_s_at_10_Pa": [5500.0, 5000.0, 4600.0], "log10_chance_per_collision": {"rev-vdW-DF2": [-8.4, -7.8, -7.4], "r²SCAN+rVV10": [-7.9, -7.4, -7.0], "optB88-vdW": [-8.5, -7.9, -7.5], "RPBE": [-25.0, -21.6, -19.1], "range": [17.1, 14.2, 12.1], "range_without_RPBE": [0.6, 0.5, 0.5]}}}, "in_rev-vdW-DF2": {"apart": {"TiCpCl3*": "Cl to 1 Si and 1 Ti (×2)", "Ti(cyclo[CCHCHCHCH])Cl3*": "C to 1 Si", "H*": "H to 1 Si"}, "along_the_path": {"before": {"eV_against_the_top_on_the_structures_mesh": -0.01, "parting_C2–H3_Å": 1.21, "bonded": "C to 1 Si; Cl to 1 Si and 1 Ti"}, "top": {"eV_against_the_top_on_the_structures_mesh": 0.0, "parting_C2–H3_Å": 1.34, "bonded": "C to 1 Si; Cl to 1 Si and 1 Ti"}, "after": {"eV_against_the_top_on_the_structures_mesh": -1.6, "parting_C2–H3_Å": 2.56, "bonded": "Ti to 1 Si and 1 Ti; C to 1 Si; H to 1 Ti; Cl to 1 Si; Cl to 1 Si and 1 Ti"}}, "at_the_top": {"bonds_to_the_slab_Å": {"C2–Si(s)": [1.96], "Cl13–Si(s)": [2.3], "Cl13–Ti(s)": [2.67]}, "own_bonds_Å": {"Ti1–C2": 2.25, "Ti1–H3": 1.9, "C2–H3": 1.34, "Ti1–C4": 2.26, "C2–C4": 1.47, "Ti1–C6": 2.35, "C4–C6": 1.42, "Ti1–C8": 2.37, "C6–C8": 1.41, "Ti1–C10": 2.26, "C2–C10": 1.48, "C8–C10": 1.41, "Ti1–Cl12": 2.27, "Ti1–Cl13": 2.61, "Ti1–Cl14": 2.28}, "bader_charge_e": -1.23, "bader_charges_e": {"Ti1": 1.69, "C2": -0.66, "C4": -0.16, "C6": -0.11, "C8": -0.09, "C10": -0.2, "Cl12": -0.59, "Cl13": -0.7, "Cl14": -0.59}, "work_function_eV": {"clean": 4.95, "with_it": 4.87}, "d_band_centre_of_the_bonded_atoms_when_clean_eV": 1.01, "largest_move_of_a_slab_atom_Å": 0.32, "wavenumbers_cm-1": "192i 28 37 62 73 92 109 123 133 178 185 205 212 272 293 330 374 449 549 560 640 768 787 822 831 837 895 984 995 1055 1063 1099 1140 1258 1320 1366 1406 1414 3074 3125 3140 3155", "structure_Å": "Ti1 0.00 0.00 2.85; C2 1.47 -0.98 1.47; H3 0.29 -0.52 1.05; C4 1.15 -1.92 2.55; H5 0.61 -2.85 2.41; C6 1.62 -1.42 3.79; H7 1.48 -1.90 4.76; C8 2.25 -0.18 3.56; H9 2.67 0.47 4.32; C10 2.16 0.12 2.19; H11 2.51 1.03 1.71; Cl12 -0.40 1.52 4.49; Cl13 -0.29 2.07 1.30; Cl14 -1.94 -1.20 2.74; Si(s) 1.69 -1.46 -0.41; Ti(s) 0.75 2.93 -1.00; Si(s) -1.10 0.84 -0.48"}}, "notes": ["TiCpCl3* is taken as it lands from the gas, with no full bond from its Ti to the slab. A form with one may be much lower, and may be the one in which it lands on another face.", "Past the top further bonds part, to give TiH(cyclo[CCHCHCHCH])Cl2* + Cl*, so the path doesn't end at the equation's products, and any backward rate follows only from detailed balance.", "In RPBE the reactant lies above the free molecule at this structure, so that method's rates here mean little."], "run_times": ["a search for a fragment's poses with the learned potential PET-MAD (104 atoms): 1,159 s on 16 vCPUs (Intel Xeon).", "a search for a step's saddles with the learned potential PET-MAD (104 atoms): 2,516 s on 16 vCPUs (AMD EPYC).", "rev-vdW-DF2 search for a saddle and its ends in our DFT code, with the learned potential PET-MAD choosing the steps, 2 runs (104 atoms): 813 to 4,210 s each on 16 vCPUs (AMD EPYC).", "rev-vdW-DF2 relaxation of a slab in our DFT code (90 atoms): 52 s on 16 vCPUs (Intel Xeon).", "rev-vdW-DF2 single point on a slab in our DFT code, with a search for lower electronic states, 2 runs (90 atoms): 22 to 345 s each on 16 vCPUs (AMD EPYC).", "r²SCAN+rVV10 single point on a slab in our DFT code, with a search for lower electronic states, 2 runs (90 to 104 atoms): 124 to 246 s each on 16 vCPUs (AMD EPYC, Intel Xeon).", "optB88-vdW single point on a slab in our DFT code, with a search for lower electronic states, 2 runs (90 to 104 atoms): 68 to 108 s each on 16 vCPUs (Intel Xeon).", "RPBE single point on a slab in our DFT code, with a search for lower electronic states, 2 runs (90 to 104 atoms): 38 to 96 s each on 16 vCPUs (AMD EPYC, Intel Xeon).", "searches for saddles and their ends with a learned potential, and not DFT (104 atoms): 14 s on one shared H100.", "rev-vdW-DF2 single point on a slab in our DFT code, with a search for lower electronic states (104 atoms): 156 s on 32 vCPUs (AMD EPYC).", "rev-vdW-DF2 force constants of an adsorbate by finite differences in our DFT code, 3 runs (104 atoms): 629 to 967 s each on 16 vCPUs (AMD EPYC)."]}